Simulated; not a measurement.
{"series": "Wet etching by H₃PO₄, with 3 further water molecules: Al(OH)₂(H₂O) bound to an element of group V", "what_changes": "the group that leaves", "about": "These values are gathered from the members' own records, and the series may have further members that aren't given here. A pair of members is compared in the methods that have both. The methods disagree on it if two put it in opposite orders, each by more than any stated margin, and it's otherwise too close to tell if one is within that margin. Signs are counted likewise. A percentage is null where the mean size is within the margin. Agreement between methods doesn't show that they're right.", "quantities": [{"quantity": "the free-energy barrier at 25 °C, in kJ/mol, as the largest rise from the separate reactants, their complex or an intermediate", "methods_and_checks": ["Each cluster is a free molecule, whose name gives the bond that breaks after a dash, or as atoms 1 and 2 of its SMILES, and one step's rate isn't a film's etch rate. The functionals' values are def2-TZVPD single points by PySCF 2.15.1, in SMD water unless another continuum is named, on B3LYP-D4's structures, which a learned potential proposed, and with B3LYP-D4's vibrations. Any CCSD(T) is Psi4 1.11's DLPNO, with MP2's correction to the basis limit and ωB97M-V's solvation. The separate reactants are the cluster alone, and the etchant with its waters, each at 1 mol/L but for water, which is pure. Every method's barrier is along the path whose top is the lowest found by ωB97M-V, though it may start from a minimum beside that path, and every method's highest free energy is on that same path, which needn't be the lowest by the other methods. These calculations missed their check against measurements. ωB97M-V's barriers are 13 kJ/mol (17%) off on average for molecules in water, and order 49 of 53 clearly different pairs rightly, but its differences are about as far off as the measured ones are large. Against films' etch rates it's 27 kJ/mol (30%) off for Si, Ge and their compounds, and 44 (54%) too low for metals' oxides. It orders only 24 of 35 clear pairs of films rightly, and wrongly makes nitride faster than silica in dilute HF, and Ge slower than Si in H₂O₂.", "A metal starts with at most four neighbours here, fewer than it has in many solids, and so may react far more easily than its film. Its levels include its uptake of water, which is taken to be fast, so they aren't like for like with a nonmetal's. It can take up only the case's own few waters, which it shares with any second metal, so it may still have too few."], "members": [{"member": "Al(OH)₂(H₂O)–NH₂", "note": "Binding first. The cluster's form has NH₃(Al) and OH(Al) in place of the named form's NH₂(Al) and OH₂(Al), since none was found that is clearly lower by ωB97M-V.", "ωB97M-V": 43.4, "PBE0-D3(BJ)": 34.6, "r²SCAN-D4": 41.3, "LC-ωPBE-D3(BJ)": 44.7, "ωB97M-V in C-PCM": 28.7}, {"member": "Al(OH)₂(H₂O)–PH₂", "note": "Binding first. Its record lists a doubt.", "ωB97M-V": 32.1, "PBE0-D3(BJ)": 27.9, "r²SCAN-D4": 20.4, "LC-ωPBE-D3(BJ)": 21.9, "ωB97M-V in C-PCM": 34.5}, {"member": "Al(OH)₂(H₂O)–AsH₂", "note": "Binding first.", "ωB97M-V": 56.1, "PBE0-D3(BJ)": 38.8, "r²SCAN-D4": 38.7, "LC-ωPBE-D3(BJ)": 44.5, "ωB97M-V in C-PCM": 56.4}, {"member": "Al(OH)₂(H₂O)–SbH₂", "note": "Binding first.", "ωB97M-V": 34.3, "PBE0-D3(BJ)": 39.7, "r²SCAN-D4": 37.9, "LC-ωPBE-D3(BJ)": 35.5, "ωB97M-V in C-PCM": 31.2}], "agreement": {"margin": 4.0, "all methods": {"on_each_member's_sign": {"agree": 4, "disagree": 0}, "on_each_pair's_order": {"agree": 1, "disagree": 2, "too_close_to_tell": 3}}, "PBE0-D3(BJ) against ωB97M-V": {"on_each_member's_sign": {"agree": 4, "disagree": 0}, "on_each_pair's_order": {"agree": 3, "disagree": 1, "too_close_to_tell": 2}, "mean_difference": -6.22, "mean_absolute_difference_as_percent_of_the_mean_size": 21.5, "mean_absolute_difference_in_changes_between_members_as_percent_of_their_mean_size": 89.6}, "r²SCAN-D4 against ωB97M-V": {"on_each_member's_sign": {"agree": 4, "disagree": 0}, "on_each_pair's_order": {"agree": 2, "disagree": 0, "too_close_to_tell": 4}, "mean_difference": -6.9, "mean_absolute_difference_as_percent_of_the_mean_size": 21.0, "mean_absolute_difference_in_changes_between_members_as_percent_of_their_mean_size": 89.5}, "LC-ωPBE-D3(BJ) against ωB97M-V": {"on_each_member's_sign": {"agree": 4, "disagree": 0}, "on_each_pair's_order": {"agree": 4, "disagree": 0, "too_close_to_tell": 2}, "mean_difference": -4.82, "mean_absolute_difference_as_percent_of_the_mean_size": 14.6, "mean_absolute_difference_in_changes_between_members_as_percent_of_their_mean_size": 61.8}, "ωB97M-V in C-PCM against ωB97M-V": {"on_each_member's_sign": {"agree": 4, "disagree": 0}, "on_each_pair's_order": {"agree": 3, "disagree": 1, "too_close_to_tell": 2}, "mean_difference": -3.78, "mean_absolute_difference_as_percent_of_the_mean_size": 12.4, "mean_absolute_difference_in_changes_between_members_as_percent_of_their_mean_size": 67.4}}}, {"quantity": "the path's highest free energy above the separate reactants at 25 °C, in kJ/mol", "methods_and_checks": ["Each cluster is a free molecule, whose name gives the bond that breaks after a dash, or as atoms 1 and 2 of its SMILES, and one step's rate isn't a film's etch rate. The functionals' values are def2-TZVPD single points by PySCF 2.15.1, in SMD water unless another continuum is named, on B3LYP-D4's structures, which a learned potential proposed, and with B3LYP-D4's vibrations. Any CCSD(T) is Psi4 1.11's DLPNO, with MP2's correction to the basis limit and ωB97M-V's solvation. The separate reactants are the cluster alone, and the etchant with its waters, each at 1 mol/L but for water, which is pure. Every method's barrier is along the path whose top is the lowest found by ωB97M-V, though it may start from a minimum beside that path, and every method's highest free energy is on that same path, which needn't be the lowest by the other methods. These calculations missed their check against measurements. ωB97M-V's barriers are 13 kJ/mol (17%) off on average for molecules in water, and order 49 of 53 clearly different pairs rightly, but its differences are about as far off as the measured ones are large. Against films' etch rates it's 27 kJ/mol (30%) off for Si, Ge and their compounds, and 44 (54%) too low for metals' oxides. It orders only 24 of 35 clear pairs of films rightly, and wrongly makes nitride faster than silica in dilute HF, and Ge slower than Si in H₂O₂.", "A metal starts with at most four neighbours here, fewer than it has in many solids, and so may react far more easily than its film. Its levels include its uptake of water, which is taken to be fast, so they aren't like for like with a nonmetal's. It can take up only the case's own few waters, which it shares with any second metal, so it may still have too few."], "members": [{"member": "Al(OH)₂(H₂O)–NH₂", "ωB97M-V": 16.4, "PBE0-D3(BJ)": 8.7, "r²SCAN-D4": 3.9, "LC-ωPBE-D3(BJ)": 14.8, "ωB97M-V in C-PCM": 11.6}, {"member": "Al(OH)₂(H₂O)–PH₂", "ωB97M-V": 3.7, "PBE0-D3(BJ)": -3.6, "r²SCAN-D4": -9.0, "LC-ωPBE-D3(BJ)": -0.2, "ωB97M-V in C-PCM": 3.2}, {"member": "Al(OH)₂(H₂O)–AsH₂", "ωB97M-V": 10.5, "PBE0-D3(BJ)": 6.9, "r²SCAN-D4": 4.5, "LC-ωPBE-D3(BJ)": 7.9, "ωB97M-V in C-PCM": 16.6}, {"member": "Al(OH)₂(H₂O)–SbH₂", "ωB97M-V": 19.2, "PBE0-D3(BJ)": 10.4, "r²SCAN-D4": 9.0, "LC-ωPBE-D3(BJ)": 16.3, "ωB97M-V in C-PCM": 12.4}], "agreement": {"margin": 4.0, "all methods": {"on_each_member's_sign": {"agree": 2, "disagree": 0, "too_close_to_tell": 2}, "on_each_pair's_order": {"agree": 3, "disagree": 2, "too_close_to_tell": 1}}, "PBE0-D3(BJ) against ωB97M-V": {"on_each_member's_sign": {"agree": 3, "disagree": 0, "too_close_to_tell": 1}, "on_each_pair's_order": {"agree": 3, "disagree": 0, "too_close_to_tell": 3}, "mean_difference": -6.85, "mean_absolute_difference_as_percent_of_the_mean_size": 55.0, "mean_absolute_difference_in_changes_between_members_as_percent_of_their_mean_size": 30.5}, "r²SCAN-D4 against ωB97M-V": {"on_each_member's_sign": {"agree": 2, "disagree": 0, "too_close_to_tell": 2}, "on_each_pair's_order": {"agree": 4, "disagree": 0, "too_close_to_tell": 2}, "mean_difference": -10.3, "mean_absolute_difference_as_percent_of_the_mean_size": 83.1, "mean_absolute_difference_in_changes_between_members_as_percent_of_their_mean_size": 42.7}, "LC-ωPBE-D3(BJ) against ωB97M-V": {"on_each_member's_sign": {"agree": 3, "disagree": 0, "too_close_to_tell": 1}, "on_each_pair's_order": {"agree": 5, "disagree": 0, "too_close_to_tell": 1}, "mean_difference": -2.75, "mean_absolute_difference_as_percent_of_the_mean_size": 22.1, "mean_absolute_difference_in_changes_between_members_as_percent_of_their_mean_size": 13.7}, "ωB97M-V in C-PCM against ωB97M-V": {"on_each_member's_sign": {"agree": 3, "disagree": 0, "too_close_to_tell": 1}, "on_each_pair's_order": {"agree": 3, "disagree": 2, "too_close_to_tell": 1}, "mean_difference": -1.5, "mean_absolute_difference_as_percent_of_the_mean_size": 36.5, "mean_absolute_difference_in_changes_between_members_as_percent_of_their_mean_size": 82.1}}}, {"quantity": "the free energy of the whole reaction with the neutral reagent, between separate molecules with no explicit water at 25 °C, in kJ/mol", "methods_and_checks": ["Each cluster is a free molecule, whose name gives the bond that breaks after a dash, or as atoms 1 and 2 of its SMILES, and one step's rate isn't a film's etch rate. The functionals' values are def2-TZVPD single points by PySCF 2.15.1, in SMD water unless another continuum is named, on B3LYP-D4's structures, which a learned potential proposed, and with B3LYP-D4's vibrations. Any CCSD(T) is Psi4 1.11's DLPNO, with MP2's correction to the basis limit and ωB97M-V's solvation. The separate reactants are the cluster alone, and the etchant with its waters, each at 1 mol/L but for water, which is pure.", "Against eight measured equilibria, ωB97M-V's net reactions are 28 kJ/mol (109%) too favourable for the four in which HF replaces a borate's OH, and 6 (47%) off on average for the rest."], "members": [{"member": "Al(OH)₂(H₂O)–NH₂", "note": "The form of [NH2][Al]([OH])([OH])<-[OH2] that is used has NH₃(Al) and OH(Al) in place of the named form's NH₂(Al) and OH₂(Al), since none was found that is clearly lower by ωB97M-V.", "ωB97M-V": -12.4, "PBE0-D3(BJ)": -11.6, "r²SCAN-D4": -13.1, "LC-ωPBE-D3(BJ)": -10.0, "CCSD(T)": -13.6, "ωB97M-V in C-PCM": -18.1}, {"member": "Al(OH)₂(H₂O)–PH₂", "ωB97M-V": -132.4, "PBE0-D3(BJ)": -121.5, "r²SCAN-D4": -131.7, "LC-ωPBE-D3(BJ)": -126.5, "CCSD(T)": -132.4, "ωB97M-V in C-PCM": -140.7}, {"member": "Al(OH)₂(H₂O)–AsH₂", "ωB97M-V": -123.5, "PBE0-D3(BJ)": -113.9, "r²SCAN-D4": -124.7, "LC-ωPBE-D3(BJ)": -118.6, "CCSD(T)": -123.7, "ωB97M-V in C-PCM": -127.7}, {"member": "Al(OH)₂(H₂O)–SbH₂", "ωB97M-V": -124.5, "PBE0-D3(BJ)": -113.1, "r²SCAN-D4": -126.6, "LC-ωPBE-D3(BJ)": -118.7, "CCSD(T)": -123.0, "ωB97M-V in C-PCM": -128.1}], "agreement": {"margin": 4.0, "all methods": {"on_each_member's_sign": {"agree": 4, "disagree": 0}, "on_each_pair's_order": {"agree": 5, "disagree": 0, "too_close_to_tell": 1}}, "PBE0-D3(BJ) against ωB97M-V": {"on_each_member's_sign": {"agree": 4, "disagree": 0}, "on_each_pair's_order": {"agree": 5, "disagree": 0, "too_close_to_tell": 1}, "mean_difference": 8.18, "mean_absolute_difference_as_percent_of_the_mean_size": 8.3, "mean_absolute_difference_in_changes_between_members_as_percent_of_their_mean_size": 9.2}, "r²SCAN-D4 against ωB97M-V": {"on_each_member's_sign": {"agree": 4, "disagree": 0}, "on_each_pair's_order": {"agree": 5, "disagree": 0, "too_close_to_tell": 1}, "mean_difference": -0.825, "mean_absolute_difference_as_percent_of_the_mean_size": 1.2, "mean_absolute_difference_in_changes_between_members_as_percent_of_their_mean_size": 2.5}, "LC-ωPBE-D3(BJ) against ωB97M-V": {"on_each_member's_sign": {"agree": 4, "disagree": 0}, "on_each_pair's_order": {"agree": 5, "disagree": 0, "too_close_to_tell": 1}, "mean_difference": 4.75, "mean_absolute_difference_as_percent_of_the_mean_size": 4.8, "mean_absolute_difference_in_changes_between_members_as_percent_of_their_mean_size": 3.2}, "CCSD(T) against ωB97M-V": {"on_each_member's_sign": {"agree": 4, "disagree": 0}, "on_each_pair's_order": {"agree": 5, "disagree": 0, "too_close_to_tell": 1}, "mean_difference": 0.025, "mean_absolute_difference_as_percent_of_the_mean_size": 0.7, "mean_absolute_difference_in_changes_between_members_as_percent_of_their_mean_size": 2.3}, "ωB97M-V in C-PCM against ωB97M-V": {"on_each_member's_sign": {"agree": 4, "disagree": 0}, "on_each_pair's_order": {"agree": 5, "disagree": 0, "too_close_to_tell": 1}, "mean_difference": -5.45, "mean_absolute_difference_as_percent_of_the_mean_size": 5.5, "mean_absolute_difference_in_changes_between_members_as_percent_of_their_mean_size": 4.3}}}]}